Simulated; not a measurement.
{"formula": "Fr2Cu3NiF10", "space_group": "P-1", "property": "relaxed structure and formation energy", "method": {"name": "r²SCAN+U (U = 2.4 eV on Ni)", "program": "dft", "known_error": "On oxides and halides with a U in our tests, it missed measured formation enthalpies by 0.03 eV per atom and volumes by 1% on average."}, "notes": ["DFT took every step of the relaxation. No distortion of lower symmetry was looked for, except any that an order of spins or orbitals brings, so the crystal may be unstable against one.", "The values with spin–orbit coupling rest on a further run, with no atom moved and the spins started along c. All the others leave it out.", "The hull is built from a list of measured and predicted phases of these elements, in the same method. Most of those were relaxed by a learned potential and then loosely by DFT, which in a few left the potential's cell as it was.", "The energies of the metals with a U, and of O₂, F₂ and Cl₂, each have a shift that is fitted to measured formation enthalpies.", "In our tests on fluorides of Cr and Co, the method favoured the metal's higher valence by about 0.2 eV per metal atom, which bears on the energy above the hull.", "A label such as Cu1 counts that element's sites, in the structure's order.", "Our list of phases has no other structure of this formula, so none was compared.", "Nearly all the compounds of Fr from which the hull is built are copies of like elements' compounds, so a missing competing phase is likelier than usual.", "Francium has no stable isotope, so this crystal is radioactive.", "r²SCAN+U can choose the wrong magnetic order, or give one to a crystal that really has none."], "caution": "Some of these results are doubtful; see the notes after them.", "values": {"formation_energy_eV_per_atom": -2.239, "energy_above_hull_meV_per_atom": 0, "band_gap_eV": 1.23, "gap_is_direct": false, "least_direct_gap_eV": 1.26, "density_g_per_cm3": 5.79, "volume_Å3_per_atom": 15.86, "magnetic_order": "ferrimagnetic", "kind_of_order_is_decided_in_this_method": true, "net_moment_μB_per_formula_unit": 1.0, "formation_energy_with_spin_orbit_eV_per_atom": -2.24, "band_gap_with_spin_orbit_eV": 1.23, "dimensions_of_bonding": 3, "is_polar": false, "nearest_neighbours_Å": {"Cu–F": 1.85, "Ni–F": 1.99, "Fr–F": 2.95}, "neighbours": {"Fr": "11 F at 2.95 to 3.46 Å [1 more F at 3.80 Å]", "Cu1": "6 F (2 at 1.88, 2 at 1.93 and 2 at 2.46 Å) [CuF₆ octahedron, uneven bonds, angles 77 to 103°]", "Cu2": "4 F (2 at 1.85 and 2 at 1.91 Å) [CuF₄ square]", "Cu3": "6 F (2 at 1.88, 2 at 1.99 and 2 at 2.23 Å) [CuF₆ octahedron, uneven bonds, angles 82 to 98°]", "Ni": "6 F (4 at 1.99 and 2 at 2.04 Å) [NiF₆ octahedron, angles 87 to 93°]", "F1": "1 Cu at 1.91 Å, 1 Ni at 2.04 Å (Cu–F–Ni 136°) and 3 Fr (1 at 3.17, 1 at 3.41 and 1 at 3.43 Å)", "F2": "1 Cu at 1.88 Å, 1 Ni at 1.99 Å (Cu–F–Ni 137°) and 2 Fr at 2.95 and 3.42 Å", "F3": "3 Cu (1 at 1.85, 1 at 2.23 and 1 at 2.46 Å) and 2 Fr at 3.26 and 3.46 Å", "F4": "2 Cu at 1.93 and 1.99 Å (112° apart) and 2 Fr at 3.09 and 3.17 Å", "F5": "1 Cu at 1.88 Å, 1 Ni at 1.99 Å (Cu–F–Ni 135°) and 2 Fr at 3.05 and 3.37 Å"}, "shortest_distances_of_other_pairs_Å": {"Cu–Cu": 3.25, "Cu–Ni": 3.58, "Fr–Cu": 3.74, "Fr–Ni": 3.86, "Fr–Fr": 4.0}, "lowest_mixture_of_other_formulas": [{"formula": "FrCu2F5", "space_group": "P2_1/c", "share_of_atoms": 0.75, "formation_energy_eV_per_atom": -2.154, "structure_is_by_analogy": true}, {"formula": "FrNiF3", "space_group": "P6_3/mmc", "share_of_atoms": 0.156, "formation_energy_eV_per_atom": -2.586, "structure_is_by_analogy": true}, {"formula": "NiF2", "space_group": "P4_2/mnm", "share_of_atoms": 0.094, "formation_energy_eV_per_atom": -2.309, "structure_is_from": "the Materials Project"}], "energy_above_that_mixture_meV_per_atom": -3}, "structure": {"cell": {"a": 6.499, "b": 7.059, "c": 7.195, "alpha": 61.9, "beta": 62.74, "gamma": 68.31}, "sites": [["Fr", "2i", 0.3993, 0.3696, 0.3687], ["Cu", "1a", 0, 0, 0], ["Cu", "1c", 0, 0.5, 0], ["Cu", "1d", 0.5, 0, 0], ["Ni", "1b", 0, 0, 0.5], ["F", "2i", 0.0306, 0.6743, 0.6936], ["F", "2i", 0.1089, 0.0349, 0.6967], ["F", "2i", 0.2132, 0.276, 0.9037], ["F", "2i", 0.306, 0.8284, 0.0145], ["F", "2i", 0.338, 0.9511, 0.3079]], "relaxed_in": "r²SCAN+U (U = 2.4 eV on Ni)", "before_relaxation": {"source": "a guess, made by putting other elements into another crystal's structure, with its cell estimated from like compounds, by learned potentials and a fit to DFT's volumes", "space_group": "P-1", "cell": {"a": 6.747, "b": 6.827, "c": 7.202, "alpha": 62.11, "beta": 62.4, "gamma": 66.16}, "sites": [["Fr", "2i", 0.391, 0.3721, 0.3748], ["Cu", "1a", 0, 0, 0], ["Cu", "1c", 0, 0.5, 0], ["Cu", "1d", 0.5, 0, 0], ["Ni", "1b", 0, 0, 0.5], ["F", "2i", 0.0325, 0.6625, 0.6928], ["F", "2i", 0.1003, 0.0481, 0.6913], ["F", "2i", 0.2522, 0.2713, 0.9065], ["F", "2i", 0.294, 0.8008, 0.0052], ["F", "2i", 0.3342, 0.9437, 0.31]]}}, "notes_on_the_results": {"notes": ["Through their 6 F, Cu1 and Cu3 each share edges with 2 Cu, and corners with 2 Cu (Cu–F–Cu 109 to 138°) and 2 Ni. Through its 4 F, Cu2 shares corners with 4 Cu (Cu–F–Cu 109 to 138°) and 2 Ni. Through its 6 F, Ni shares corners with 6 Cu. That count leaves out Fr.", "The formation energy is relative to bcc Fr (a calculated form, as the solid has never been made), fcc Cu, Ni's fitted energy and F₂'s fitted energy.", "Occupations of the d shells' natural orbitals, out of 1 for each spin, with U = 2.4 eV on Ni: Ni, majority 1.00 × 3, 0.99 × 2 and minority 1.00 × 3, 0.11, 0.10.", "The band gap is indirect, from the zone-boundary point k = (0, 0.5, 0) to Γ. Both edges of the gap belong to the minority spin. The least direct gap within one spin lies at a point near k = (−0.03, 0.25, 0.04). Here k is in the reciprocal axes of the conventional cell.", "The crystal has moments on Cu, which has no U, and in our tests on such compounds the gap in r²SCAN+U was typically a third of HSE06's."]}, "run_times": {"relaxation_and_ground_state": ["r²SCAN+U single point, 38 runs (spin-polarised): from 10 s (16 atoms, 48 k-points, light settings) to 2.2 min (16 atoms, 180 k-points) on 16 vCPUs, summing to 40 min.", "r²SCAN+U single point (16 atoms, 48 k-points, light settings): 83 s on 4 vCPUs (Intel Xeon).", "r²SCAN+U relaxation, 3 runs (spin-polarised): from 2.5 min (16 atoms, 48 k-points, 6 steps) to 9.7 min (16 atoms, 80 k-points, 17 steps) on 16 vCPUs (Intel Xeon), summing to 18 min.", "r²SCAN+U single point with band energies, 4 runs (16 atoms, spin-polarised): from 21 s (3×3×3 k-mesh, bands at 19 k-points) to 2.2 min (180 k-points, bands at 161 k-points) on 16 vCPUs, summing to 3.9 min.", "r²SCAN+U+SOC single point with band energies (16 atoms, 3×3×3 k-mesh, bands at 19 k-points): 2.7 min on 16 vCPUs (Intel Xeon).", "Together these used 17 vCPU-hours."]}}